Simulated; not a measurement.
{"formula": "NiInZrSe3", "space_group": "Cmcm", "property": "band gap", "method": {"name": "HSE06, without phonons or spin–orbit coupling", "program": "dft", "known_error": "In our tests on 44 magnetic insulators of 3d metals, HSE06 missed the measured gap, mostly an edge of absorption, by 0.7 eV on average, and was usually too wide."}, "notes": ["Whether the gap is direct is judged in the zone of the magnetic cell, which is twice as large as the crystal's primitive cell and folds its bands.", "HSE06 can open a false gap in a magnetic chalcogenide, pnictide or intermetallic compound of V, Cr, Fe, Co or Ni that is really a metal, or make a real gap far too wide: in one of our tests three times the measured one.", "HSE06 with spin–orbit coupling isn't set up here for magnets.", "Spin–orbit coupling, which is left out, may change this gap.", "The remaining notes are on the crystal's structure and ground state.", "Without a U, r²SCAN can turn an insulating sulfide or selenide with moments into a metal, as r²SCAN did GaV₄S₈ in our tests, though most such metals had no gap in HSE06 either.", "r²SCAN can give a metal moments that are too large, or that the real one lacks, and can choose the wrong order."], "values": {"band_gap_eV": 0.46, "gap_type": "indirect", "least_direct_gap_eV": 0.51, "band_gap_with_spin_orbit_eV": null, "sizes_of_the_largest_moments_within_atomic_spheres_μB": {"Ni": 0.91}}, "structure": {"cell": {"a": 3.71, "b": 14.626, "c": 10.034}, "sites": [["Ni", "4c", 0, 0.4675, 0.25], ["In", "4c", 0, 0.7551, 0.25], ["Zr", "4a", 0, 0, 0], ["Se", "4c", 0, 0.0698, 0.25], ["Se", "8f", 0, 0.3705, 0.0587]], "relaxed_in": "r²SCAN", "starting_structure": "a calculated one from the Alexandria database"}, "ground_state": {"method": "r²SCAN", "program": "dft", "energy_above_hull_meV_per_atom": 90, "band_gap_eV": 0.0, "magnetic_order": "antiferromagnetic"}, "run_times": {"this_property": ["HSE06 single point with band energies, 3 runs (24 atoms, 24 k-points, spin-polarised): from 2.9 min (bands at 5 k-points) to 5.0 min (bands at 10 k-points) on 32 vCPUs, summing to 11 min.", "PBEsol+U single point, 2 runs (24 atoms, 6 k-points, spin-polarised): 14 to 22 s each on 4 vCPUs (AMD EPYC).", "PBEsol+U search for the lowest filling of the orbitals (24 atoms, 6 k-points, spin-polarised, light settings): 5.8 min on 4 vCPUs (AMD EPYC).", "Together these used 6.4 vCPU-hours."]}}